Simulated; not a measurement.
{"formula": "Cd2OSe", "space_group": "I-42d", "property": "point defect", "of": {"defect": "F on Se's site"}, "method": {"name": "r²SCAN supercell at one k-point, searched from several starting structures in PBEsol, corrected for its size, and set against HSE06's band edges", "program": "VASP 6.6.1, with our DFT code for the band edges and the permittivity, and pydefect 0.10.1 for the correction", "known_error": "Twenty donors' levels were 0.15 eV from measured ones on average, but the seven deeper than 0.1 eV were 0.4 off and the worst 1.4; formation energies were 0.5 eV off for Schottky and Frenkel pairs, nearly all in halides, and a like calculation of neutral oxygen vacancies was 0.8 eV off."}, "notes": ["Only the nearest neighbours are listed, so longer bonds may be left out.", "The remaining notes are on the crystal's structure and ground state.", "The gap of an oxide of Zn, Cd, In or tetravalent Sn in r²SCAN is often half the real one."], "caution": "Some of these results are doubtful; see the notes after them.", "structure": {"cell": {"a": 5.609, "c": 10.962}, "sites": [["Cd", "8d", 0.1815, 0.25, 0.125], ["O", "4a", 0, 0, 0], ["Se", "4b", 0, 0, 0.5]], "relaxed_in": "r²SCAN", "starting_structure": "a calculated one from the Alexandria database"}, "values": {"host_band_gap_eV": 0.84, "stable_charges": [1, 0], "transition_levels": [{"charges": "+1/0", "above_valence_band_eV": 0.83, "below_conduction_band_eV": 0.01, "kind": "shallow donor"}], "formation_energy_with_fermi_level_at_valence_band_top_eV": {"+1": -0.96, "0": -0.13}, "formation_energy_with_fermi_level_in_mid_gap_eV": -0.54, "growth_for_these_energies": {"favours_the_defect": "most", "chemical_potentials_from_elements_at_0_K_eV": {"F": -3.75, "Se": -1.53}, "in_equilibrium_with": ["the phases into which the crystal would decompose, in its place", "elemental Cd", "solid CdO from the Materials Project", "solid CdSe from the Materials Project", "solid Cd₄OF₆ from the Materials Project"]}}, "ground_state": {"method": "r²SCAN", "program": "our DFT code", "energy_above_hull_meV_per_atom": 84, "magnetic_order": "none"}, "notes_on_the_results": {"notes": ["Its formation energy is below zero at every Fermi level, so either the crystal takes up this defect in bulk, or a competing phase that would limit it isn't listed.", "Charges from +1 to −1 were calculated, in a supercell of 48 atoms whose images lie 10.4 Å apart. There, at one mean-value k-point, away from Γ, VASP relaxed eleven defect structures with PBEsol, and then, with r²SCAN, the best at each charge that the defect held. A relaxation stops, often at its first step in the second functional, once it is predicted to gain under 4 meV more in the first or 8 meV in the second, and that gain is counted. One that runs out of steps may have up to 50 meV left. The size correction (after Kumagai and Oba) uses a static permittivity of 12.2 to 12.7 by axis, from our DFT code's perturbation theory with r²SCAN. That functional gives this crystal a direct gap of only 0.29 eV, so the permittivity is a rough one, from a coarse k-mesh that avoids the points of high symmetry.", "Aligned by the mean electrostatic potential, HSE06's valence-band top lies 0.36 eV below r²SCAN's, and its conduction-band bottom 0.19 eV above r²SCAN's, whose gap is 0.28 eV with the supercell's settings. Unless it is said below, a deep level stays put while those edges move, so its depth changes by that edge's shift.", "The level (+1/0) is shallow: no deeper state of its electron was found by a search that began in PBEsol, and a hydrogen-like model with a calculated band mass of 0.092 free-electron masses binds it by under 0.01 eV.", "At a charge of +1, it has 3 Cd at 2.33 to 2.44 Å, where Se had 4 Cd at 2.65 Å (of which 1 Cd is now 3.41 Å away), and lies 0.4 Å off the site.", "These energies put the crystal 84 meV per atom above its competing phases of other formulas, so it is taken as level with them, which narrows the chemical potentials' range or fixes them.", "At a charge of −1 the extra electrons spread widely from each of the search's usual starting structures that settled in PBEsol, whose conduction band lies too low. So three distorted starting structures were relaxed again at a k-point where that band lies 0.90 eV higher. The lowest structure that kept those electrons localised was relaxed in r²SCAN at the usual k-point, and kept them there too.", "With the Fermi level at the valence-band top, the formation energy is 2.86 eV at a charge of −1. By these runs that charge is never stable, and in a larger cell the defect may not keep it.", "F₂ and O₂ are taken as no richer than at 1000 K and 1 bar, and all else is at 0 K. No growth is in equilibrium with so unstable a crystal. Its own atoms' chemical potentials are on average 0.08 eV higher than those that are used, and one element's may be many times that, which would shift the formation energies, but not the levels."]}, "run_times": {"this_property": ["Our DFT code, r²SCAN single point (8 atoms, 75 k-points): 8 s on 4 vCPUs (Intel Xeon Platinum 8375C).", "Our DFT code, HSE06 single point (8 atoms, 5×5×5 k-mesh): 34 s on 16 vCPUs (AMD EPYC).", "Our DFT code, HSE06 single point with band energies (8 atoms, 5×5×5 k-mesh, bands at 3 k-points): 47 s on 16 vCPUs (AMD EPYC).", "Our DFT code, r²SCAN single point with band energies (8 atoms, 5×5×5 k-mesh, bands at 4 k-points): 7 s on 4 vCPUs (AMD EPYC).", "Our DFT code, r²SCAN DFPT permittivity and Born charges with their ground state (8 atoms, 75 k-points): 7.1 min on 4 vCPUs (Intel Xeon 6975P-C).", "Our DFT code, r²SCAN DFPT Γ-point phonons with their ground state (8 atoms, 75 k-points): 57 min on 4 vCPUs (Intel Xeon Platinum 8375C).", "pydefect, finite-size charge corrections, 10 runs: 2 s each on 4 vCPUs, summing to 20 s.", "Its runs, timed or not, include those on the perfect crystal, and any on an element, but not those behind its hull of competing phases."]}}